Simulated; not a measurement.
{"formula": "AmNbO4", "space_group": "P2/c", "property": "effective masses", "method": {"name": "r²SCAN without spin–orbit coupling or phonons, as the bare bands' conductivity masses, averaged over each edge's carriers at 300 K", "program": "The DFT code and BoltzTraP2 26.3.1"}, "notes": ["A carrier's mass is the harmonic mean over directions.", "The distance to the next band is the least at one k-point, among the states within 0.1 eV of the edge.", "The moments are held in their order, which a real crystal may have lost at 300 K. Another order, even of nearly the same energy, can halve or double a heavy mass.", "Values are capped at 50 mₑ. A heavier mass is only rough, and the interpolation's noise can make it far too light.", "In reality an actinide's 5f bands are much changed by spin–orbit coupling and by correlation, which are left out, so the figures for any edge that is made of them are only a rough guide.", "Coordinates of k are in the reciprocal axes of the conventional cell.", "The remaining notes are on the crystal's structure and ground state.", "Nearly all the compounds of Am from which the hull is built are copies of like elements' compounds, so a missing competing phase is likelier than usual.", "A partly filled 5f shell has several states in r²SCAN, and a calculation can end in one that is up to 0.1 eV per atom above the lowest, with another gap and another ranking of the magnetic orders. In our tests against measurement, r²SCAN bound trivalent americium too weakly, by about 0.8 eV for each Am atom, and tetravalent by 0.4. So it can make americium divalent where it really isn't.", "The ground state's moments on americium are the spins alone, without the orbital moments that spin–orbit coupling brings. In trivalent americium, the usual kind, the orbital moment cancels the spin, so americium may really have no moment.", "r²SCAN puts the filled 5f levels of americium too high and the empty ones too low, so the real gap may be much wider than r²SCAN's, as it was by 1.5 to 2 eV in our tests of three dioxides.", "The ground state's two gaps alone don't show whether spin–orbit coupling has inverted the bands.", "With spin–orbit coupling a gap in r²SCAN is usually too narrow, unless the bands are inverted, so it needn't be nearer the real one than the gap without.", "r²SCAN can choose the wrong magnetic order, or give one to a crystal that really has none."], "caution": "Some of these results are doubtful; see the notes after them.", "structure": {"cell": {"a": 5.225, "b": 5.543, "c": 5.412, "beta": 95.73}, "sites": [["Am", "2e", 0, 0.2412, 0.25], ["Nb", "2f", 0.5, 0.6983, 0.25], ["O", "4g", 0.2609, 0.0841, 0.6019], ["O", "4g", 0.2698, 0.4419, 0.981]], "relaxed_in": "r²SCAN", "starting_structure": "a guess, made by putting other elements into another crystal's structure, with its cell estimated from like compounds, by learned potentials and a fit to DFT's volumes"}, "values": {"electron_mass_mₑ": 8.8, "electron_masses_by_direction_mₑ": {"at 15° from a": 4.0, "at 15° from the normal to the ab plane": 14, "along b": "over 50"}, "electron_density_of_states_mass_mₑ": 9.6, "effective_density_of_conduction_states_at_300_K_per_cm3": 7.5e+20, "conduction_bottom_at": "zone-boundary point k = (0, 0.5, 0.5)", "distance_to_the_next_conduction_band_of_its_spin_eV": 1.17, "hole_mass_mₑ": 27, "hole_masses_by_direction_mₑ": {"at 21° from [101]": 13, "at 19° from [10−1]": 41, "along b": "over 50"}, "hole_density_of_states_mass_mₑ": 29, "effective_density_of_valence_states_at_300_K_per_cm3": 4e+21, "valence_top_at": "zone-boundary point k = (0.5, 0, −0.5)", "distance_to_the_next_valence_band_of_its_spin_eV": 0.0}, "ground_state": {"method": "r²SCAN", "program": "dft", "energy_above_hull_meV_per_atom": 6, "magnetic_order": "antiferromagnetic"}, "notes_on_the_results": {"notes": ["Spin–orbit coupling, which is left out, takes much of r²SCAN's gap, so the real masses may be far from these, and even several times lighter.", "Electrons, whose edge lies at the zone-boundary point k = (0, 0.5, 0.5): 4.02 mₑ at 15° from a, 14.0 at 15° from the normal to the ab plane and 51 along b, with a harmonic mean of 8.83. Their density-of-states mass, with all bands and valleys, is 9.62 mₑ. At the edge's own wavevector, the next band of its spin lies 1.54 eV higher. Among the states within 0.1 eV of the edge, that vertical distance falls to about 1.17 eV.", "Holes, whose edge lies at the zone-boundary point k = (0.5, 0, −0.5): 13.3 mₑ at 21° from [101], 40.8 at 19° from [10−1] and 99 along b, with a harmonic mean of 27.4. Their density-of-states mass, with all bands and valleys, is 29.3 mₑ. At the edge's own wavevector, the next band of its spin lies 0.15 eV lower. Among the states within 0.1 eV of the edge, that vertical distance falls to zero.", "HSE06 puts the conduction bottom at Γ, so the electrons' masses may differ from these.", "HSE06 puts the valence top at Γ, so the holes' masses may differ from these.", "The gap of these bands, 0.78 eV, is well under HSE06's, 3.36, so their edges may be other states than the real ones, or have other shapes.", "The remaining notes are on the crystal's structure and ground state.", "The crystal lies 6 meV per atom above another structure of this formula, one built by analogy with a form of NdNbO₄, in space group C2/c."], "on_the_method": {"known_error": "We have no test on magnets or on bands as narrow as its electrons' and holes', whose masses depend strongly on the functional, and whose real carriers often hop as small polarons."}}, "run_times": {"this_property": ["r²SCAN single point with band energies, 4 runs (12 atoms, 240 k-points, spin-polarised): from 73 s (bands at 320 k-points) to 2.7 min (bands at 302 k-points) on 16 vCPUs (Intel Xeon), summing to 6.8 min.", "BoltzTraP2, band interpolation and Boltzmann transport (12 atoms, 8 bands, 372 irreducible k-points): 5 s on 4 vCPUs (AMD EPYC).", "Together these used 1.8 vCPU-hours."]}}